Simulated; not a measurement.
{"formula": "TiRhZn2", "space_group": "P2_1/m", "property": "electric field gradients and quadrupole couplings", "method": {"name": "r²SCAN", "program": "dft", "known_error": "In our tests on 74 crystals, 83 quadrupole couplings of various elements lay typically 10% from the measured ones, and within 25% four times in five, though small ones can be far off."}, "notes": ["The gradients are for atoms at rest. Vzz is the tensor's principal value of largest size. A coupling is the size of eQVzz/h, for the isotope's tabulated quadrupole moment Q (Stone, IAEA, INDC(NDS)-0833, 2021). A site's number counts its element's sites in the structure's order."], "caution": "Some of these results are doubtful; see the notes after them.", "structure": {"cell": {"a": 5.328, "b": 4.272, "c": 5.423, "beta": 112.55}, "sites": [["Ti", "2e", 0.1383, 0.25, 0.367], ["Rh", "2e", 0.6506, 0.25, 0.3742], ["Zn", "2e", 0.1859, 0.25, 0.8759], ["Zn", "2e", 0.6709, 0.25, 0.8644]], "relaxed_in": "r²SCAN", "starting_structure": "a calculated one from the Alexandria database"}, "values": {"sites": {"Ti": {"Vzz_1e21_V_per_m2": 2.27, "asymmetry": 0.82, "isotope": "49Ti", "quadrupole_coupling_size_MHz": 13.5, "highest_NQR_line_MHz": 2.69}, "Rh": {"Vzz_1e21_V_per_m2": -4.18, "asymmetry": 0.46}, "Zn1": {"Vzz_1e21_V_per_m2": 2.75, "asymmetry": 0.38, "Vzz_axis": "at 77° to its shortest bond (to Zn)", "isotope": "67Zn", "quadrupole_coupling_size_MHz": 8.1, "highest_NQR_line_MHz": 2.37}, "Zn2": {"Vzz_1e21_V_per_m2": -3.33, "asymmetry": 0.9, "Vzz_axis": "at 58° to its shortest bond (to Zn)", "isotope": "67Zn", "quadrupole_coupling_size_MHz": 9.82, "highest_NQR_line_MHz": 2.64}}}, "ground_state": {"method": "r²SCAN", "program": "dft", "energy_above_hull_meV_per_atom": 71, "magnetic_order": "none"}, "notes_on_the_results": {"notes": ["At Ti and Rh, a coarser mesh of k-points may change the gradient by up to a quarter, or by 0.04 × 10²¹ V/m² where it is small.", "Where the asymmetry is near 1, Vzz's sign and axis say little."]}, "run_times": {"this_property": ["r²SCAN single point with electric field gradients, 2 runs (8 atoms): 18 s (1,680 k-points) and 30 s (3,584 k-points) on 16 vCPUs (AMD EPYC)."]}}